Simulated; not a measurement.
{"formula": "BaAu2SnSeS3", "space_group": "P1", "property": "Seebeck coefficient against doping and temperature", "of": {"carriers": "holes"}, "method": {"name": "Boltzmann equation at a constant relaxation time, on r²SCAN's bands with spin–orbit coupling and without rVV10", "program": "The DFT code and BoltzTraP2 26.3.1", "known_error": "In our tests on 18 doped crystals with gaps under 1 eV in r²SCAN, it missed 76 measured coefficients by 24 μV/K in the median, and nine in ten by under 100."}, "notes": ["BoltzTraP2 interpolated the bands from 349 k-points that symmetry leaves distinct, and misses further points near the edges by about 1 meV.", "Each mass is that of one parabolic band with as many holes and the same conductivity or Seebeck coefficient. Those are of the holes alone, and count the undoped crystal's own among them.", "The values without an axis are for grains of all orientations side by side. In so low a symmetry the axes are the conductivity's principal ones, which are found anew at each doping and temperature.", "While one sign of carrier conducts, the coefficient depends on how the relaxation time changes with energy, and not on its length. The second set of values has scattering in proportion to the density of states, which in doped crystals missed measurements by more, nearly always falling short, and sometimes had the wrong sign.", "The highest power factor is sought among the dopings of 10¹⁷ to 10²¹ per cm³ that give the coefficient the carriers' own sign, and leave the Fermi level within 0.5 eV of the gap.", "Doping only moves the Fermi level in the static crystal's bands, which is crude at 10²¹ per cm³. Phonon drag and polarons are left out, and whether the crystal can be so doped or so heated isn't calculated."], "caution": "Some of these results are doubtful; see the notes after them.", "structure": {"cell": {"a": 6.552, "b": 6.53, "c": 6.57, "alpha": 119.42, "beta": 102.71, "gamma": 105.9}, "sites": [["Ba", "1a", 0, 0, 0], ["Au", "1a", 0.3228, 0.504, 0.8239], ["Au", "1a", 0.6934, 0.4989, 0.1655], ["Sn", "1a", 0.5023, 0.0072, 0.497], ["Se", "1a", 0.5038, 0.6004, 0.4594], ["S", "1a", 0.1531, 0.0456, 0.5383], ["S", "1a", 0.496, 0.9617, 0.1053], ["S", "1a", 0.8568, 0.3851, 0.8709]], "relaxed_in": "r²SCAN+rVV10", "starting_structure": "a calculated one from the Open Quantum Materials Database"}, "values": {"net_doping_per_cm3": [1e+18, 1e+19, 1e+20, 1e+21], "seebeck_coefficient_microvolt_per_K": {"300 K": [450, 255, 90, 19], "600 K": [536, 339, 155, 38], "900 K": [560, 389, 199, 56]}, "seebeck_coefficient_with_scattering_by_density_of_states_microvolt_per_K": {"300 K": [405, 213, 60, -4], "600 K": [487, 291, 111, -6], "900 K": [493, 337, 148, -1]}, "seebeck_coefficient_by_axis_microvolt_per_K": {"best conducting": {"300 K": [450, 254, 89, 16], "600 K": [534, 337, 153, 32], "900 K": [569, 386, 196, 48]}, "second": {"300 K": [445, 250, 87, 19], "600 K": [530, 333, 149, 38], "900 K": [558, 383, 194, 58]}, "third": {"300 K": [466, 271, 103, 26], "600 K": [557, 360, 174, 52], "900 K": [535, 413, 223, 74]}}, "conductivity_over_relaxation_time_1e18_per_ohm_m_s": {"300 K": [0.045, 0.45, 4.4, 30], "600 K": [0.043, 0.43, 4.2, 28], "900 K": [0.042, 0.4, 3.9, 26]}, "conductivity_over_relaxation_time_by_axis_1e18_per_ohm_m_s": {"best conducting": {"300 K": [0.073, 0.73, 7.1, 45], "600 K": [0.07, 0.69, 6.7, 43], "900 K": [0.066, 0.64, 6.1, 39]}, "second": {"300 K": [0.046, 0.46, 4.3, 26], "600 K": [0.043, 0.43, 4.0, 25], "900 K": [0.04, 0.39, 3.7, 24]}, "third": {"300 K": [0.015, 0.15, 1.7, 18], "600 K": [0.017, 0.17, 1.8, 17], "900 K": [0.019, 0.17, 1.8, 16]}}, "undoped_seebeck_coefficient_microvolt_per_K": {"600 K": -115, "900 K": 8}, "undoped_seebeck_coefficient_with_scattering_by_density_of_states_microvolt_per_K": {"600 K": -399, "900 K": -163}, "undoped_seebeck_coefficient_by_axis_microvolt_per_K": {"best conducting": {"600 K": 203, "900 K": 242}, "second": {"600 K": -465, "900 K": 51}, "third": {"600 K": -180, "900 K": -363}}, "undoped_conductivity_over_relaxation_time_1e18_per_ohm_m_s": {"600 K": 0.00026, "900 K": 0.011}, "undoped_conductivity_over_relaxation_time_by_axis_1e18_per_ohm_m_s": {"best conducting": {"600 K": 0.00031, "900 K": 0.013}, "second": {"600 K": 0.00024, "900 K": 0.0097}, "third": {"600 K": 0.00023, "900 K": 0.0094}}, "undoped_carriers_of_each_sign_per_cm3": {"600 K": 2600000000000000.0, "900 K": 1.3e+17}, "fermi_level_below_the_valence_band_top_eV": {"300 K": [-0.07, -0.01, 0.1, 0.44], "600 K": [-0.2, -0.07, 0.08, 0.43], "900 K": [-0.34, -0.16, 0.04, 0.41]}, "conductivity_mass_in_electron_masses": {"300 K": [0.63, 0.63, 0.65, 0.95], "600 K": [0.65, 0.66, 0.68, 0.99], "900 K": [0.7, 0.7, 0.73, 1.1]}, "seebeck_mass_in_electron_masses": {"300 K": [0.71, 0.71, 0.69, 0.63], "600 K": [0.69, 0.69, 0.69, 0.63], "900 K": [0.69, 0.69, 0.69, 0.64]}, "highest_power_factor_over_relaxation_time_1e10_W_per_m_K2_s": {"300 K": 3.9, "600 K": 10, "900 K": 16}, "doping_at_that_power_factor_per_cm3": {"300 K": 5e+19, "600 K": 1e+20, "900 K": 2e+20}, "seebeck_coefficient_at_that_power_factor_microvolt_per_K": {"300 K": 137, "600 K": 144, "900 K": 154}, "gap_of_these_bands_eV": 0.97}, "ground_state": {"method": "r²SCAN+rVV10", "program": "dft", "energy_above_hull_meV_per_atom": 32, "magnetic_order": "none"}, "notes_on_the_results": {"notes": ["The undoped crystal's own electrons and holes change the coefficient by 10 μV/K or more up to 10¹⁸ per cm³ at 900 K, and the second set's often at heavier doping and lower temperature too. Those values hang on the gap, and on giving electrons and holes the same relaxation time. r²SCAN usually makes a gap too narrow. HSE06 gives these bands a gap of 1.42 eV.", "The bands have a gap of 0.97 eV, against a gap of 1.02 eV without spin–orbit coupling.", "Within 0.3 eV of their top, the valence bands have maxima at the zone-boundary point k = (0.5, −0.5, 0.5) (one valley). Here k is in the reciprocal axes of the conventional cell. Valleys with a barrier of under 15 meV between them count as one.", "The undoped values hang on the gap, and the coefficient above all on the assumption that electrons and holes have the same relaxation time. At 900 K the two sets disagree even in its sign, so the bands alone don't settle it. At 600 K they hold only for a perfect crystal, since a real one's defects can outnumber so few carriers. At 300 K the gap is too wide for the sums to give them.", "The remaining notes are on the crystal's structure and ground state.", "At its size, the gap in r²SCAN+rVV10 is typically 20 to 40% too narrow, by our tests, and can be under half the real one."]}, "run_times": {"this_property": ["r²SCAN single point (8 atoms, 4×4×4 k-mesh): 16 s on 4 vCPUs (AMD EPYC).", "r²SCAN single point (8 atoms, 6×6×6 k-mesh): 22 s on 16 vCPUs (AMD EPYC).", "r²SCAN single point with band energies (8 atoms, 4×4×4 k-mesh, bands at 228 k-points): 24 s on 16 vCPUs (AMD EPYC).", "r²SCAN single point with band energies (8 atoms, 4×4×4 k-mesh, bands at 44 k-points): 22 s on 4 vCPUs (AMD EPYC).", "r²SCAN+SOC single point with band energies, 3 runs (8 atoms, 4×4×4 k-mesh): from 24 s (bands at 112 k-points) to 1.7 min (bands at 149 k-points) on 16 vCPUs, summing to 3.2 min.", "BoltzTraP2, band interpolation and Boltzmann transport (8 atoms, 8 bands, 349 irreducible k-points): 12 s on 4 vCPUs (Intel Xeon).", "BoltzTraP2, band interpolation and search for valleys (8 atoms, 8 bands, 349 irreducible k-points): 8 s on 4 vCPUs (Intel Xeon).", "Together these used 67 vCPU-minutes."]}}